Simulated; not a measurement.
{"formula": "SrGeO3", "space_group": "P-1", "property": "a calculation that gave no result", "of": {"calculation": "the study of a defect in HSE06", "settings": {"put": "Er", "on": "Sr"}}, "method": {"name": "the study of a defect in HSE06, for the crystal as relaxed in r²SCAN", "program": "VASP 6.6.1"}, "notes": ["The remaining notes are on the crystal's structure and ground state.", "The gap in r²SCAN is typically 20 to 30% too narrow, by our tests."], "structure": {"cell": {"a": 8.664, "b": 9.956, "c": 11.178, "alpha": 73.93, "beta": 89.95, "gamma": 77.87}, "sites": [["Sr", "2i", 0.0681, 0.1484, 0.1562], ["Sr", "2i", 0.1011, 0.1488, 0.5155], ["Sr", "2i", 0.2483, 0.4979, 0.0105], ["Sr", "2i", 0.2486, 0.5023, 0.5087], ["Sr", "2i", 0.4153, 0.8501, 0.3371], ["Sr", "2i", 0.4237, 0.8425, 0.9858], ["Ge", "2i", 0.0032, 0.4952, 0.7507], ["Ge", "2i", 0.1056, 0.7909, 0.2165], ["Ge", "2i", 0.2406, 0.2034, 0.861], ["Ge", "2i", 0.2546, 0.7949, 0.7108], ["Ge", "2i", 0.4, 0.2037, 0.359], ["Ge", "2i", 0.4972, 0.5068, 0.7487], ["O", "2i", 0.0037, 0.5866, 0.86], ["O", "2i", 0.0426, 0.4141, 0.4035], ["O", "2i", 0.0774, 0.8963, 0.635], ["O", "2i", 0.0903, 0.1094, 0.8434], ["O", "2i", 0.1234, 0.6265, 0.178], ["O", "2i", 0.1308, 0.7631, 0.3757], ["O", "2i", 0.1849, 0.3684, 0.7403], ["O", "2i", 0.2308, 0.8965, 0.1409], ["O", "2i", 0.2436, 0.76, 0.8708], ["O", "2i", 0.2507, 0.2393, 0.0035], ["O", "2i", 0.2732, 0.1024, 0.3294], ["O", "2i", 0.3148, 0.6288, 0.6745], ["O", "2i", 0.3675, 0.2398, 0.5009], ["O", "2i", 0.3836, 0.3672, 0.2382], ["O", "2i", 0.4015, 0.8937, 0.6467], ["O", "2i", 0.42, 0.0971, 0.8444], ["O", "2i", 0.4539, 0.5865, 0.3588], ["O", "2i", 0.4949, 0.4154, 0.903]], "relaxed_in": "r²SCAN", "starting_structure": "a measured one from the Crystallography Open Database"}, "ground_state": {"method": "r²SCAN", "program": "our DFT code", "energy_above_hull_meV_per_atom": 0, "magnetic_order": "none"}, "notes_on_the_results": {"notes": ["Not enough of the hybrid's runs finished soundly to give an energy."]}, "run_times": {"this_calculation": ["Our DFT code, r²SCAN single point (60 atoms, 12 k-points): 23 s on 4 vCPUs (Intel Xeon 6975P-C).", "Our DFT code, HSE06 single point with band energies (60 atoms, 8 k-points, bands at 1 k-point): 7.6 min on 32 vCPUs (Intel Xeon).", "Our DFT code, r²SCAN single point with band energies (60 atoms, 24 k-points, bands at 4 k-points): 90 s on 4 vCPUs (Intel Xeon 6975P-C).", "Our DFT code, r²SCAN DFPT Γ-point phonons, permittivity and Born charges with their ground state (60 atoms, 12 k-points, further k-points of its own for the field's response): 6.8 min on 16 vCPUs (AMD EPYC).", "pydefect, finite-size charge corrections, 18 runs: 2 to 4 s each on 4 vCPUs, summing to 45 s."]}}